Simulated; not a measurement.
{"material": "amorphous Mg₀.₈Y₀.₂O₁.₁ on 4H-SiC", "family": "amorphous insulators on GaN and silicon carbide", "design": {"channel": "4H-SiC", "host": "Mg", "guest": "Y", "share": 0.2, "nitrogen": 0}, "what": "one cell of amorphous Mg₀.₈Y₀.₂O₁.₁", "formula": "Mg48Y12O66", "method": "Quenched from the melt with the learned potential PET-MAD, which also gave the vibrations, and relaxed with its cell in r²SCAN (our DFT code). The gap with vibrations is from one snapshot, so its difference from the gap at rest is noisy. A gap is at Γ. It passes over one filled level for every 20 anions, and up to as many empty ones that are spread over fewer than ten atoms. The optical permittivity is from r²SCAN in VASP.", "check_against_measurements": {"summary": "Barriers for holes were compared with 18 photoemission values from three groups, mostly of simple oxides on GaN. A change of insulator within one group's values was 0.63 eV off, against 1.03 eV for predicting no change, but among the metal oxides alone it was hardly better than predicting no change. Barriers for electrons failed the same check (1.6 eV off, no better than no change), and oxynitrides, the interface's own dipole and the other properties are unchecked.", "properties": {"barrier for holes": {"bar": "missed, with an error in a change of 0.63 eV, where 0.5 was allowed and predicting no change gives 1.03", "least_change_taken_as_resolved": "0.65 eV"}}, "failed": {"barrier for electrons": "an error in a change of 1.63 eV, against a bar of 0.50 and 1.60 for predicting no change"}}, "known_limit": "Against 12 measured cases on GaN and SiC, ten of this method's conduction edges were within about 0.8 eV, as often high as low. MgO's was about 3 eV too low, and that of an oxide of Al and Ti 1.5 eV too high. So a change in the barrier for electrons between insulators was no better than predicting none.", "caveats": ["By our own rule, a cell is partly crystallised if its cations' strongest Bragg peak is over half a perfect crystal's. Glassy ones have 0.15 to 0.4 of it, and some lie between.", "The hybrid's gaps of these glasses can miss those of real films by about 2 eV either way. Silica's is 9.9 eV against a measured 8.9 (Afanas'ev and Stesmans, 2000), and MgO's barriers on GaN are 2.3 eV for holes and 0.1 for electrons, against a measured 1.2 and 2.8 (Supardan and colleagues, 2019)."], "quench_ps": 13.8, "partly_crystallised": false, "density_g_cm3": 3.46, "optical_permittivity_zz": 3.139, "gap_ev": {"r2scan": 3.491, "hse06": 4.425, "dielectric_dependent_pbe0": 5.784, "dielectric_dependent_pbe0_with_vibrations": 5.705}, "cations": {"Mg": {"anions_around": 4.417, "median_bond_angstrom": 2.005}, "Y": {"anions_around": 6.25, "median_bond_angstrom": 2.304}}, "largest_force_left_ev_angstrom": 0.061, "structure_from_learned_potential": {"lattice_angstrom": [[11.615, 0.0, 0.0], [0.0, 11.615, 0.0], [0.0, 0.0, 11.615]], "sites_fractional": [["Mg", 0.0542, 0.9648, 0.9709], ["O", 0.9948, 0.1295, 0.185], ["O", 0.6214, 0.5467, 0.4809], ["O", 0.4937, 0.1358, 0.845], ["O", 0.668, 0.1012, 0.0071], ["Mg", 0.2283, 0.8254, 0.825], ["Y", 0.1133, 0.7124, 0.1277], ["Mg", 0.23, 0.9021, 0.2671], ["O", 0.1934, 0.7564, 0.676], ["Mg", 0.1628, 0.6534, 0.3898], ["Mg", 0.8449, 0.7849, 0.098], ["O", 0.2613, 0.2039, 0.6735], ["O", 0.491, 0.7688, 0.438], ["Mg", 0.5175, 0.4127, 0.4466], ["O", 0.3823, 0.8865, 0.204], ["Mg", 0.1815, 0.2297, 0.3371], ["Mg", 0.4542, 0.0195, 0.7201], ["O", 0.6564, 0.3841, 0.07], ["Mg", 0.5755, 0.7491, 0.0764], ["Mg", 0.675, 0.1913, 0.5854], ["Mg", 0.3504, 0.8859, 0.0367], ["Mg", 0.5182, 0.0382, 0.9746], ["O", 0.9724, 0.7183, 0.9966], ["Y", 0.6539, 0.6808, 0.3335], ["Mg", 0.1067, 0.1999, 0.6041], ["O", 0.1287, 0.9169, 0.1232], ["O", 0.6205, 0.3728, 0.7878], ["Mg", 0.0607, 0.8509, 0.6412], ["Mg", 0.7002, 0.9697, 0.2142], ["O", 0.3889, 0.485, 0.0514], ["Mg", 0.1691, 0.1117, 0.1318], ["O", 0.5131, 0.1573, 0.6117], ["Y", 0.8387, 0.6601, 0.6138], ["O", 0.8387, 0.9582, 0.1128], ["O", 0.0524, 0.3696, 0.8672], ["O", 0.9664, 0.6393, 0.7561], ["O", 0.2165, 0.0654, 0.3008], ["Mg", 0.1135, 0.4374, 0.1915], ["Mg", 0.2943, 0.5852, 0.9424], ["Y", 0.8992, 0.0426, 0.7244], ["Y", 0.449, 0.2895, 0.7472], ["O", 0.7233, 0.7862, 0.4847], ["Y", 0.5739, 0.9459, 0.5017], ["Mg", 0.7618, 0.4376, 0.4423], ["Mg", 0.5507, 0.5098, 0.0706], ["O", 0.3866, 0.9779, 0.553], ["O", 0.8325, 0.4732, 0.8822], ["O", 0.5133, 0.6435, 0.1978], ["O", 0.4561, 0.429, 0.6073], ["O", 0.8895, 0.3559, 0.3682], ["O", 0.0493, 0.5844, 0.2695], ["O", 0.7775, 0.1918, 0.7197], ["Mg", 0.8148, 0.3874, 0.0268], ["Mg", 0.3783, 0.3032, 0.2584], ["O", 0.6941, 0.7969, 0.1854], ["O", 0.0685, 0.8948, 0.8174], ["O", 0.8068, 0.5798, 0.339], ["O", 0.0201, 0.1801, 0.7458], ["Y", 0.3243, 0.803, 0.551], ["O", 0.5169, 0.8699, 0.9742], ["Mg", 0.7646, 0.9671, 0.9599], ["O", 0.5941, 0.6271, 0.9575], ["Mg", 0.6353, 0.4656, 0.6406], ["Mg", 0.2704, 0.3693, 0.0242], ["Mg", 0.1895, 0.3484, 0.7721], ["O", 0.1442, 0.1106, 0.9548], ["Mg", 0.8363, 0.9171, 0.4918], ["Y", 0.0009, 0.533, 0.9415], ["O", 0.3716, 0.0602, 0.0589], ["Mg", 0.3638, 0.5549, 0.2023], ["O", 0.4438, 0.7059, 0.6789], ["O", 0.3306, 0.2595, 0.4193], ["O", 0.9577, 0.7852, 0.224], ["O", 0.9482, 0.9777, 0.3822], ["O", 0.5713, 0.0063, 0.3202], ["O", 0.5032, 0.206, 0.2249], ["O", 0.093, 0.0143, 0.6073], ["Mg", 0.9272, 0.7833, 0.8444], ["O", 0.9084, 0.034, 0.9079], ["Mg", 0.6783, 0.5234, 0.8573], ["Mg", 0.9073, 0.4802, 0.257], ["Mg", 0.0258, 0.3719, 0.4614], ["Mg", 0.0107, 0.208, 0.9158], ["O", 0.0741, 0.3854, 0.624], ["O", 0.5851, 0.9124, 0.6903], ["O", 0.057, 0.1959, 0.4478], ["Mg", 0.9396, 0.6855, 0.3502], ["Mg", 0.1088, 0.0061, 0.4387], ["O", 0.6699, 0.6261, 0.7098], ["Mg", 0.1651, 0.052, 0.7604], ["O", 0.2602, 0.5831, 0.5187], ["O", 0.8132, 0.4586, 0.6052], ["Mg", 0.4281, 0.0481, 0.2241], ["O", 0.3096, 0.9771, 0.8151], ["O", 0.005, 0.6613, 0.5059], ["O", 0.4095, 0.4536, 0.3253], ["Mg", 0.9786, 0.9508, 0.2162], ["Mg", 0.3598, 0.148, 0.5378], ["O", 0.2272, 0.2865, 0.166], ["Mg", 0.8522, 0.1288, 0.0852], ["O", 0.3108, 0.2971, 0.8826], ["O", 0.1487, 0.4002, 0.3559], ["Mg", 0.6911, 0.22, 0.8687], ["O", 0.7426, 0.0633, 0.4919], ["Y", 0.8949, 0.1631, 0.3493], ["Mg", 0.4147, 0.7545, 0.2883], ["Y", 0.8983, 0.3514, 0.742], ["Mg", 0.5731, 0.6878, 0.5712], ["Y", 0.1143, 0.5818, 0.6506], ["Y", 0.5914, 0.776, 0.8177], ["O", 0.2653, 0.7498, 0.9704], ["Mg", 0.3664, 0.5602, 0.6609], ["O", 0.2509, 0.5207, 0.7804], ["O", 0.7658, 0.8167, 0.8958], ["Mg", 0.3153, 0.1291, 0.9171], ["Mg", 0.6293, 0.2296, 0.1209], ["O", 0.2661, 0.6813, 0.2547], ["O", 0.1858, 0.8379, 0.4196], ["O", 0.8914, 0.8596, 0.6462], ["Mg", 0.2873, 0.4282, 0.444], ["O", 0.167, 0.5252, 0.0485], ["O", 0.8475, 0.2443, 0.9572], ["O", 0.9502, 0.4388, 0.1066], ["O", 0.6489, 0.3036, 0.4542], ["O", 0.7457, 0.1543, 0.2276], ["Mg", 0.62, 0.1705, 0.3458]]}, "structure_after_r2scan": {"lattice_angstrom": [[11.802, 0.081, -0.038], [0.081, 11.564, 0.078], [-0.038, 0.078, 11.569]], "sites_fractional": [["Mg", 0.0575, 0.9671, 0.9712], ["O", 0.9883, 0.1345, 0.1731], ["O", 0.6223, 0.5447, 0.4777], ["O", 0.4896, 0.1332, 0.842], ["O", 0.6724, 0.1006, 0.0002], ["Mg", 0.2257, 0.8272, 0.826], ["Y", 0.1157, 0.7153, 0.1297], ["Mg", 0.2256, 0.9088, 0.2705], ["O", 0.1928, 0.7573, 0.6773], ["Mg", 0.1633, 0.65, 0.3898], ["Mg", 0.8524, 0.7825, 0.1097], ["O", 0.2588, 0.2035, 0.6751], ["O", 0.4877, 0.7661, 0.4388], ["Mg", 0.5212, 0.4117, 0.4456], ["O", 0.3742, 0.8882, 0.2083], ["Mg", 0.179, 0.2334, 0.3417], ["Mg", 0.4512, 0.0191, 0.7186], ["O", 0.6584, 0.3818, 0.0695], ["Mg", 0.5816, 0.7435, 0.0759], ["Mg", 0.6715, 0.188, 0.5862], ["Mg", 0.355, 0.8855, 0.0367], ["Mg", 0.525, 0.0345, 0.969], ["O", 0.9711, 0.7196, 0.0016], ["Y", 0.6531, 0.6838, 0.3357], ["Mg", 0.1048, 0.2051, 0.605], ["O", 0.1264, 0.9195, 0.124], ["O", 0.6222, 0.3692, 0.7873], ["Mg", 0.0614, 0.853, 0.6388], ["Mg", 0.7072, 0.9651, 0.2163], ["O", 0.3883, 0.4849, 0.051], ["Mg", 0.1591, 0.1175, 0.1348], ["O", 0.5091, 0.1608, 0.6108], ["Y", 0.8385, 0.6631, 0.6182], ["O", 0.8381, 0.9542, 0.1132], ["O", 0.0542, 0.3722, 0.8686], ["O", 0.969, 0.6414, 0.7591], ["O", 0.1943, 0.0682, 0.3029], ["Mg", 0.1143, 0.4411, 0.194], ["Mg", 0.2911, 0.5864, 0.943], ["Y", 0.9065, 0.0416, 0.7293], ["Y", 0.4488, 0.2903, 0.7477], ["O", 0.7208, 0.7888, 0.4854], ["Y", 0.5708, 0.9411, 0.501], ["Mg", 0.7634, 0.4392, 0.442], ["Mg", 0.5488, 0.5056, 0.0677], ["O", 0.386, 0.9772, 0.5514], ["O", 0.8331, 0.4764, 0.8816], ["O", 0.5132, 0.6432, 0.1984], ["O", 0.4581, 0.4305, 0.6057], ["O", 0.8908, 0.3626, 0.3653], ["O", 0.0474, 0.5861, 0.2693], ["O", 0.7813, 0.1887, 0.7151], ["Mg", 0.815, 0.3869, 0.026], ["Mg", 0.3782, 0.2958, 0.2619], ["O", 0.6994, 0.791, 0.1829], ["O", 0.0666, 0.8973, 0.8177], ["O", 0.8078, 0.5864, 0.3391], ["O", 0.0227, 0.1808, 0.7496], ["Y", 0.3219, 0.8034, 0.5512], ["O", 0.5204, 0.8656, 0.9751], ["Mg", 0.7671, 0.9601, 0.9582], ["O", 0.5966, 0.6232, 0.9571], ["Mg", 0.6399, 0.4618, 0.6387], ["Mg", 0.2701, 0.37, 0.0254], ["Mg", 0.19, 0.3481, 0.7753], ["O", 0.1478, 0.1117, 0.9571], ["Mg", 0.8298, 0.9234, 0.4905], ["Y", 0.9991, 0.5341, 0.9435], ["O", 0.3856, 0.058, 0.0566], ["Mg", 0.3676, 0.552, 0.2033], ["O", 0.4423, 0.7035, 0.6788], ["O", 0.3252, 0.2547, 0.4197], ["O", 0.9649, 0.7906, 0.2315], ["O", 0.9407, 0.9872, 0.3817], ["O", 0.5761, 0.9953, 0.3142], ["O", 0.5063, 0.2025, 0.2289], ["O", 0.0943, 0.0173, 0.6081], ["Mg", 0.9293, 0.7845, 0.8467], ["O", 0.9093, 0.0331, 0.9148], ["Mg", 0.6789, 0.5203, 0.8558], ["Mg", 0.9071, 0.4882, 0.2547], ["Mg", 0.025, 0.379, 0.4614], ["Mg", 0.015, 0.2117, 0.92], ["O", 0.072, 0.3871, 0.6257], ["O", 0.5806, 0.9123, 0.6903], ["O", 0.0513, 0.2018, 0.4487], ["Mg", 0.9407, 0.6872, 0.3548], ["Mg", 0.0991, 0.0119, 0.4394], ["O", 0.6684, 0.6232, 0.7074], ["Mg", 0.1684, 0.0565, 0.7597], ["O", 0.2586, 0.5807, 0.5211], ["O", 0.8146, 0.46, 0.606], ["Mg", 0.4413, 0.0418, 0.2181], ["O", 0.3082, 0.9759, 0.8158], ["O", 0.0026, 0.6574, 0.5099], ["O", 0.4099, 0.4472, 0.3257], ["Mg", 0.9788, 0.9557, 0.2161], ["Mg", 0.357, 0.1469, 0.5404], ["O", 0.2262, 0.2867, 0.1683], ["Mg", 0.8484, 0.1246, 0.0726], ["O", 0.312, 0.2963, 0.8851], ["O", 0.1499, 0.4043, 0.3596], ["Mg", 0.6968, 0.2205, 0.8639], ["O", 0.7267, 0.0626, 0.4852], ["Y", 0.8964, 0.1731, 0.3374], ["Mg", 0.4112, 0.7518, 0.2884], ["Y", 0.8996, 0.3515, 0.7443], ["Mg", 0.5676, 0.6795, 0.5711], ["Y", 0.1144, 0.582, 0.6529], ["Y", 0.5915, 0.7736, 0.8154], ["O", 0.2644, 0.752, 0.9736], ["Mg", 0.3649, 0.5589, 0.6615], ["O", 0.2525, 0.5194, 0.7817], ["O", 0.7664, 0.818, 0.8795], ["Mg", 0.3189, 0.1274, 0.9186], ["Mg", 0.628, 0.2268, 0.1208], ["O", 0.2669, 0.6744, 0.2559], ["O", 0.1822, 0.8363, 0.4206], ["O", 0.8947, 0.8641, 0.6406], ["Mg", 0.29, 0.4265, 0.4453], ["O", 0.1656, 0.5266, 0.0486], ["O", 0.8499, 0.2481, 0.9481], ["O", 0.9482, 0.4394, 0.1067], ["O", 0.6531, 0.3034, 0.4536], ["O", 0.7453, 0.1509, 0.2241], ["Mg", 0.6271, 0.162, 0.3497]]}, "run_times": ["r²SCAN and HSE06 on the channel's crystal in our DFT code (8 atoms): 8 s on 16 vCPUs (Intel Xeon).", "melt, quench and vibrations of the glass with PET-MAD, 6 runs (126 atoms): 1,035 to 3,420 s each on 4 vCPUs (AMD EPYC, Intel Xeon).", "r²SCAN relaxation of the glass in our DFT code, 6 runs (126 atoms): 81 to 481 s each on 16 vCPUs (AMD EPYC, Intel Xeon).", "levels of the glass in our DFT code, once with HSE06 and twice with dielectric-dependent PBE0, 6 runs (126 atoms): 301 to 694 s each on 16 vCPUs (AMD EPYC, Intel Xeon).", "melt and quench of the insulator on the channel with PET-MAD, 10 runs (285 atoms): 640 to 1,549 s each on 16 vCPUs (AMD EPYC, Intel Xeon).", "r²SCAN relaxation of the stack in our DFT code, 10 runs (381 atoms): 188 to 906 s each on 16 vCPUs (Intel Xeon)."]}